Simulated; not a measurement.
{"formula": "Hg2GeS4", "space_group": "I-42m", "property": "Bader charges", "method": {"name": "r²SCAN+rVV10, with Bader's analysis of the density", "program": "our DFT code", "known_error": "In our tests on over 100 crystals, our DFT code's and VASP's mean charges of an element differed by 0.01 e in the median, and by about 0.3 e at most, in perchlorates, where our DFT code's match a calculation with all the electrons."}, "notes": ["A Bader charge is not an oxidation state: in a salt it's usually smaller, and in an alloy it also counts how the atoms share the space.", "Our own script averages the atoms' charges, and gives any maximum of the density on a bond between two like atoms of a non-metal or metalloid to those atoms.", "The values leave out spin–orbit coupling.", "The remaining notes are on the crystal's structure and ground state.", "The gap in r²SCAN+rVV10 is typically 20 to 30% too narrow, by our tests."], "structure": {"cell": {"a": 5.846, "c": 10.124}, "sites": [["Hg", "4d", 0, 0.5, 0.25], ["Ge", "2a", 0, 0, 0], ["S", "8i", 0.2377, 0.2377, 0.1028]], "relaxed_in": "r²SCAN+rVV10", "starting_structure": "a calculated one, made by putting other elements into a structure from the Materials Project or the Crystallography Open Database and relaxing it with the learned potential PET-OMat"}, "values": {"mean_charges_e": {"Hg": 0.6, "Ge": 1.42, "S": -0.66}, "mean_basin_volumes_Å3": {"Hg": 24.5, "Ge": 13.1, "S": 27.7}}, "ground_state": {"method": "r²SCAN+rVV10", "program": "our DFT code", "energy_above_hull_meV_per_atom": 15, "magnetic_order": "none"}, "notes_on_the_results": {"notes": ["The remaining notes are on the crystal's structure and ground state.", "Another structure of this formula, one built by analogy with a form of Hg₂GeSe₄, in space group I-4, lies 10 meV per atom below the crystal."]}, "run_times": {"this_property": ["Our DFT code, r²SCAN+rVV10 single point with Bader charges (7 atoms, 245 k-points): 25 s on 4 vCPUs (Intel Xeon)."]}}